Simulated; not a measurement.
{"formula": "CdZnSi2P4", "space_group": "I-4", "property": "point defect", "of": {"defect": "O on P's site"}, "method": {"name": "r²SCAN supercell at one k-point, searched from several starting structures in PBEsol, corrected for its size, and set against HSE06's band edges", "program": "VASP 6.6.1, with our DFT code for the band edges and the permittivity, and pydefect 0.10.1 for the correction", "known_error": "Twenty donors' levels were 0.15 eV from measured ones on average, but the seven deeper than 0.1 eV were 0.4 off and the worst 1.4; formation energies were 0.5 eV off for Schottky and Frenkel pairs, nearly all in halides, and a like calculation of neutral oxygen vacancies was 0.8 eV off."}, "notes": ["Charges from +1 to −1 were calculated, in a supercell of 48 atoms whose images lie 10.2 Å apart. There, at one mean-value k-point, away from Γ, VASP relaxed eight defect structures with PBEsol, and then, with r²SCAN, the best at each charge that the defect held. A relaxation stops, often at its first step in the second functional, once it is predicted to gain under 4 meV more in the first or 8 meV in the second, and that gain is counted. One that runs out of steps may have up to 50 meV left. The size correction (after Kumagai and Oba) uses a static permittivity of 11.6 to 11.8 by axis.", "O₂ is taken as no richer than at 1000 K and 1 bar, and all else is at 0 K.", "Only the nearest neighbours are listed, so longer bonds may be left out.", "The remaining notes are on the crystal's structure and ground state.", "The gap in r²SCAN is typically 20 to 30% too narrow, by our tests."], "caution": "Some of these results are doubtful; see the notes after them.", "structure": {"cell": {"a": 5.527, "c": 10.512}, "sites": [["Cd", "2a", 0, 0, 0], ["Zn", "2c", 0, 0.5, 0.25], ["Si", "2b", 0, 0, 0.5], ["Si", "2d", 0, 0.5, 0.75], ["P", "8g", 0.2183, 0.2385, 0.6304]], "relaxed_in": "r²SCAN", "starting_structure": "a calculated one from the Open Quantum Materials Database"}, "values": {"host_band_gap_eV": 2.13, "stable_charges": [1, -1], "transition_levels": [{"charges": "+1/-1", "above_valence_band_eV": 1.55, "below_conduction_band_eV": 0.58}], "formation_energy_with_fermi_level_at_valence_band_top_eV": {"+1": 0.97, "0": 2.83, "-1": 4.08}, "formation_energy_with_fermi_level_in_mid_gap_eV": 2.04, "growth_for_these_energies": {"favours_the_defect": "most", "chemical_potentials_from_elements_at_0_K_eV": {"O": -4.33, "P": -0.38}, "in_equilibrium_with": ["the phases into which the crystal would decompose, in its place", "elemental Cd", "solid ZnSiP₂ from the Materials Project", "solid SiO₂ from the Materials Project"]}, "capture_of_a_carrier": {"charge_before": -1, "captures": "hole", "zero_phonon_line_eV": 1.24, "relaxation_energy_eV": 0.57, "mean_phonon_energy_meV": 24, "huang_rhys_factor": null, "classical_barrier_to_nonradiative_capture_eV": 0.2, "emission_peak_if_radiative_eV": 0.67, "emission_width_at_300_K_eV": 0.42}}, "ground_state": {"method": "r²SCAN", "program": "our DFT code", "energy_above_hull_meV_per_atom": 14, "magnetic_order": "none"}, "notes_on_the_results": {"notes": ["Aligned by the mean electrostatic potential, HSE06's valence-band top lies 0.31 eV below r²SCAN's, and its conduction-band bottom 0.10 eV above r²SCAN's, whose gap is 1.72 eV with the supercell's settings. Unless it is said below, a deep level stays put while those edges move, so its depth changes by that edge's shift.", "The level (+1/−1) takes more than one electron at once (negative U), and there the charge 0 lies 0.31 eV higher.", "At a charge of +1, it has 2 Si at 1.72 Å, where P had 2 Si at 2.26 Å, 1 Zn at 2.40 Å and 1 Cd at 2.53 Å (of which 1 Cd is now 3.13 Å away and 1 Zn is now 3.53 Å away), and lies 0.7 Å off the site. At a charge of −1, it has 1 Si at 1.63 Å, 1 Zn at 2.07 Å and 1 Cd at 2.41 Å, where P had 2 Si at 2.26 Å, 1 Zn at 2.40 Å and 1 Cd at 2.53 Å (of which 1 Si is now 2.99 Å away), and lies 0.9 Å off the site, and one Cd atom has moved 0.8 Å towards the defect's site.", "These energies put the crystal 14 meV per atom above its competing phases of other formulas, which is within the functional's error, so it is taken as level with them, which narrows the chemical potentials' range or fixes them.", "At a charge of −1 the defect can capture a hole from the valence-band top, which frees 1.24 eV. The atoms then move, by 11.4 amu^½ Å in mass-weighted distance, and give 0.57 eV to phonons, so the emission peaks at 0.67 eV. Of that relaxation, 0.03 eV is the correction for the cell's size, mostly for the ions' polarisation beyond it. The motion and its forces are only those within the cell. By the forces that set off that motion, the phonons' mean energy is 24 meV, and so the Huang–Rhys factor is 24. That makes the band 0.27 eV wide at half its height in the cold, and 0.42 eV at 300 K. The two states' parabolas cross 0.20 eV up, which is the classical barrier to capture without light. Any error in HSE06's gap passes into these energies. This capture is at the level (0/−1), 1.24 eV above the valence-band top and 0.89 eV below the conduction-band bottom. That isn't among the levels above, since the state at a charge of 0 misses being stable by 0.31 eV where it comes nearest. In that state, with one unpaired electron and 52% of the atoms' spin on one Zn, one Cd, two Si and one O, it has 2 Si at 1.74 Å, where P had 2 Si at 2.26 Å, 1 Zn at 2.40 Å and 1 Cd at 2.53 Å (of which 1 Cd is now 2.76 Å away and 1 Zn is now 3.31 Å away), and lies 0.7 Å off the site. Stiff modes rule the phonons' mean energy, and far softer ones the atoms' motion, so that Huang–Rhys factor can't be trusted. In our tests in GaN, this method's emission peaks were 0.15 to 0.9 eV too low.", "These further numbers aren't settled. At a charge of 0 the search for a trapped electron found one that is bound by 0.29 eV, but only 19% of it lies on its leading atom. The distortion that traps the electron costs 0.90 eV, so that its light would peak at 0.95 eV."]}, "run_times": {"this_property": ["Our DFT code, r²SCAN single point (8 atoms, 4×4×4 k-mesh): 6 s on 4 vCPUs (AMD EPYC).", "Our DFT code, HSE06 single point with band energies (8 atoms, 4×4×4 k-mesh, bands at 1 k-point): 25 s on 16 vCPUs (AMD EPYC).", "Our DFT code, r²SCAN single point with band energies (8 atoms, 128 k-points, bands at 4 k-points): 14 s on 4 vCPUs (Intel Xeon).", "Our DFT code, r²SCAN DFPT Γ-point phonons, permittivity and Born charges with their ground state (8 atoms, 5×5×5 k-mesh, further k-points of its own for the field's response): 24 s on 16 vCPUs (AMD EPYC).", "pydefect, finite-size charge corrections, 11 runs: 2 to 3 s each on 4 vCPUs, summing to 26 s.", "Its runs, timed or not, include those on the perfect crystal, and any on an element, but not those behind its hull of competing phases."]}}